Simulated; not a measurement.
{"series": "Loss of Et from SnEtZ3 as a radical, in the gas", "what_changes": "the ligand Z, which stays", "about": "These values are gathered from the members' own records, and the series may have further members that aren't given here. A pair of members is compared in the methods that have both. The methods disagree on it if two put it in opposite orders, each by more than any stated margin, and it's otherwise too close to tell if one is within that margin. Signs are counted likewise. A percentage is null where the mean size is within the margin. Agreement between methods doesn't show that they're right.", "quantities": [{"quantity": "the reaction's enthalpy at 298 K, in kJ/mol", "methods_and_checks": ["Single points, in Gaussian bases, on PBE0-D3(BJ) structures, with shared vibrational and spin–orbit terms. CCSD(T) is in a triple-zeta basis, with MP2's correction to quadruple zeta. A member may never have been made. The check that follows covers only the members that are marked as within it. On 36 measured main-group bond enthalpies (nearly all to H, halogens or alkyls, and none of them to Ga or In), ωB97M-V is off by a mean of 10 kJ/mol (3.1%), and passes the marks that were set beforehand."], "members": [{"member": "SnH3Et (Z = H)", "note": "It's within the check.", "ωB97M-V": 267.8, "PBE0-D3(BJ)": 258.9, "r²SCAN-D4": 240.7, "ωB97M(2)": 274.8, "CCSD(T)": 271.9}, {"member": "SnMe3Et (Z = Me)", "note": "It's within the check.", "ωB97M-V": 273.6, "PBE0-D3(BJ)": 262.4, "r²SCAN-D4": 243.2, "ωB97M(2)": 280.0, "CCSD(T)": 278.3}, {"member": "SnEt4 (Z = Et)", "note": "It's within the check.", "ωB97M-V": 271.3, "PBE0-D3(BJ)": 259.3, "r²SCAN-D4": 238.4, "ωB97M(2)": 277.1, "CCSD(T)": 274.8}, {"member": "SnEtCl3 (Z = Cl)", "note": "It's within the check.", "ωB97M-V": 271.4, "PBE0-D3(BJ)": 259.6, "r²SCAN-D4": 240.5, "ωB97M(2)": 280.7, "CCSD(T)": 278.6}], "agreement": {"margin": 4.0, "all methods": {"on_each_member's_sign": {"agree": 4, "disagree": 0}, "on_each_pair's_order": {"agree": 0, "disagree": 0, "too_close_to_tell": 6}}, "PBE0-D3(BJ) against ωB97M-V": {"on_each_member's_sign": {"agree": 4, "disagree": 0}, "on_each_pair's_order": {"agree": 0, "disagree": 0, "too_close_to_tell": 6}, "mean_difference": -11.0, "mean_absolute_difference_as_percent_of_the_mean_size": 4.0, "mean_absolute_difference_in_changes_between_members_as_percent_of_their_mean_size": null}, "r²SCAN-D4 against ωB97M-V": {"on_each_member's_sign": {"agree": 4, "disagree": 0}, "on_each_pair's_order": {"agree": 0, "disagree": 0, "too_close_to_tell": 6}, "mean_difference": -30.3, "mean_absolute_difference_as_percent_of_the_mean_size": 11.2, "mean_absolute_difference_in_changes_between_members_as_percent_of_their_mean_size": null}, "ωB97M(2) against ωB97M-V": {"on_each_member's_sign": {"agree": 4, "disagree": 0}, "on_each_pair's_order": {"agree": 1, "disagree": 0, "too_close_to_tell": 5}, "mean_difference": 7.12, "mean_absolute_difference_as_percent_of_the_mean_size": 2.6, "mean_absolute_difference_in_changes_between_members_as_percent_of_their_mean_size": null}, "CCSD(T) against ωB97M-V": {"on_each_member's_sign": {"agree": 4, "disagree": 0}, "on_each_pair's_order": {"agree": 1, "disagree": 0, "too_close_to_tell": 5}, "mean_difference": 4.88, "mean_absolute_difference_as_percent_of_the_mean_size": 1.8, "mean_absolute_difference_in_changes_between_members_as_percent_of_their_mean_size": null}}}, {"quantity": "the length of the bond that breaks, in Å", "methods_and_checks": ["Relaxed in PBE0-D3(BJ), in the DFT code. On 33 measured gas-phase bond lengths, PBE0-D3(BJ) is off by a mean of 0.009 Å (0.5%), and passes the marks that were set beforehand."], "members": [{"member": "SnH3Et (Z = H)", "PBE0-D3(BJ)": 2.151}, {"member": "SnMe3Et (Z = Me)", "PBE0-D3(BJ)": 2.159}, {"member": "SnEt4 (Z = Et)", "PBE0-D3(BJ)": 2.162}, {"member": "SnEtCl3 (Z = Cl)", "PBE0-D3(BJ)": 2.131}]}]}